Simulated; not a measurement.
{"formula": "BaSnS3", "space_group": "Pnma", "property": "point defect", "of": {"defect": "Ba on Sn's site"}, "method": {"name": "HSE06 supercell at one k-point, with the atoms held where r²SCAN+rVV10 left them after a search in PBEsol, and corrected for its size", "program": "VASP 6.6.1, with our DFT code for the band gap and the permittivities, and pydefect 0.10.1 for the correction"}, "notes": ["Charges from 0 to −2 were calculated, in a supercell of 80 atoms whose images lie 11.6 Å apart. There, at one mean-value k-point, away from Γ, VASP relaxed nine defect structures with PBEsol, and then, with r²SCAN+rVV10, the best at each charge that the defect held. A relaxation stops, often at its first step in the second functional, once it is predicted to gain under 4 meV more in the first or 8 meV in the second, and that gain is counted. One that runs out of steps may have up to 50 meV left. The size correction (after Kumagai and Oba) uses a static permittivity of 12 to 20 by axis.", "VASP then ran HSE06 on four of the defect's structures and on the perfect cell, with the atoms held. Those are the states that were stable in r²SCAN or might become so, and the hybrid hasn't tested any other charge. The valence-band top is the perfect cell's highest level, moved by r²SCAN's step from its k-point to the true top, and the gap of 1.7 eV is HSE06's by our DFT code. These values leave out spin–orbit coupling, which hardly changes the ground state's gap.", "This Ba has no valence electron left to give once the defect's charge is −2, so at 0 the further holes are on the host's atoms. Only the nearest neighbours are listed, so longer bonds may be left out.", "The remaining notes are on the crystal's structure and ground state.", "The gap in r²SCAN+rVV10 is typically 20 to 30% too narrow, by our tests."], "structure": {"cell": {"a": 8.533, "b": 3.933, "c": 14.56}, "sites": [["Ba", "4c", 0.0775, 0.25, 0.174], ["Sn", "4c", 0.3322, 0.25, 0.9427], ["S", "4c", 0.21, 0.25, 0.7903], ["S", "4c", 0.3387, 0.25, 0.5025], ["S", "4c", 0.4719, 0.25, 0.1011]], "relaxed_in": "r²SCAN+rVV10", "starting_structure": "a calculated one from the Materials Project"}, "values": {"host_band_gap_eV": 1.69, "stable_charges": [0, -1, -2], "further_charges_may_be_stable": true, "transition_levels": [{"charges": "0/-1", "above_valence_band_eV": 0.17, "below_conduction_band_eV": 1.51}, {"charges": "-1/-2", "above_valence_band_eV": 0.97, "below_conduction_band_eV": 0.71}]}, "ground_state": {"method": "r²SCAN+rVV10", "program": "our DFT code", "energy_above_hull_meV_per_atom": 0, "magnetic_order": "none"}, "notes_on_the_results": {"notes": ["As the Fermi level rises through the gap, the defect's charge goes from 0 to −1, then −2. (0/−1) lies 0.17 eV above the valence-band top and 1.51 eV below the conduction-band bottom. (−1/−2) lies 0.97 eV above the valence-band top and 0.71 eV below the conduction-band bottom. No positive state was found to be stable in the gap.", "Counting from the valence-band top, the study from r²SCAN+rVV10's energies, in the same gap, has (0/−1) at 0.49 eV; (−1/−2) at 1.00 eV.", "At a charge of −2, it has 6 S at 2.90 to 3.05 Å, where Sn had 6 S at 2.45 to 2.66 Å, and lies 0.4 Å off the site. At a charge of −1, with one unpaired electron and 79% of the atoms' spin on two S, it has 6 S at 2.88 to 3.20 Å, where Sn had 6 S at 2.45 to 2.66 Å, and lies 0.4 Å off the site. At a charge of 0, it has 6 S at 2.87 to 3.14 Å, where Sn had 6 S at 2.45 to 2.66 Å, and lies 0.4 Å off the site.", "No run was made at a positive charge, since the search stops where PBEsol shows no level of the defect's own for more holes, so such a state isn't ruled out."], "on_the_method": {"known_error": "This sort of defect wasn't checked systematically, but donors' levels deeper than 0.1 eV were 0.3 eV from measured ones on average, and anion vacancies' 0.5 eV."}}, "run_times": {"this_property": ["Our DFT code, r²SCAN single point, 2 runs (20 atoms): 16 s (20 k-points) and 21 s (84 k-points) on 4 vCPUs (AMD EPYC).", "Our DFT code, r²SCAN single point with band energies, 2 runs (20 atoms, 20 k-points): 7 s (bands at 25 k-points) and 12 s (bands at 46 k-points) on 16 vCPUs (AMD EPYC).", "Our DFT code, r²SCAN single point with band energies (20 atoms, 20 k-points, bands at 7 k-points): 9 s on 4 vCPUs (AMD EPYC).", "Our DFT code, HSE06 single point with band energies (20 atoms, 32 k-points, bands at 4 k-points): 2.7 min on 32 vCPUs (AMD EPYC).", "Our DFT code, r²SCAN single point with band energies (20 atoms, 42 k-points, bands at 4 k-points): 19 s on 4 vCPUs (AMD EPYC).", "Our DFT code, r²SCAN DFPT Γ-point phonons, permittivity and Born charges with their ground state (20 atoms, 48 k-points, further k-points of its own for the field's response): 87 s on 16 vCPUs (AMD EPYC).", "pydefect, finite-size charge corrections, 18 runs: 2 to 6 s each on 4 vCPUs (AMD EPYC), summing to 55 s.", "Its runs, timed or not, include those on the perfect crystal, and the semilocal search for the defect's structures."]}}